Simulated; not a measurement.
{"formula": "CdBeTe2", "space_group": "I-42d", "property": "point defect", "of": {"defect": "Gd on Cd's site"}, "method": {"name": "r²SCAN+rVV10 supercell at one k-point, searched from several starting structures in PBEsol, corrected for its size, and set against HSE06's band edges, with the 4f electrons of Gd held in the core, as many as Gd³⁺ has", "program": "VASP 6.6.1, with our DFT code for the band edges and the permittivity, and pydefect 0.10.1 for the correction", "known_error": "This sort of defect wasn't checked systematically, but donors' levels deeper than 0.1 eV were 0.4 eV from measured ones on average, and anion vacancies' 0.6 eV; any level at which the 4f shell of Gd gains or loses an electron is missing, and so is any charge that needs one; formation energies were 0.5 eV off for Schottky and Frenkel pairs, nearly all in halides, and a like calculation of neutral oxygen vacancies was 0.8 eV off."}, "notes": ["Charges from +1 to −3 were calculated, in a supercell of 48 atoms whose images lie 11.4 Å apart. There, at one mean-value k-point, away from Γ, VASP relaxed 18 defect structures with PBEsol, and then, with r²SCAN+rVV10, the best at each charge that the defect held. A relaxation stops, often at its first step in the second functional, once it is predicted to gain under 4 meV more in the first or 8 meV in the second, and that gain is counted. One that runs out of steps may have up to 50 meV left. The size correction (after Kumagai and Oba) uses a static permittivity of 9.6 to 10.0 by axis.", "Only the nearest neighbours are listed, so longer bonds may be left out.", "The remaining notes are on the crystal's structure and ground state.", "The gap in r²SCAN+rVV10 is typically 20 to 30% too narrow, by our tests.", "With spin–orbit coupling a gap in r²SCAN+rVV10 is usually too narrow, so it needn't be nearer the real one than the gap without."], "caution": "Some of these results are doubtful; see the notes after them.", "values": {"stable_charges": null, "transition_levels": null, "formation_energy_with_fermi_level_at_valence_band_top_eV": null, "formation_energy_with_fermi_level_in_mid_gap_eV": null}, "structure": {"cell": {"a": 6.141, "c": 11.774}, "sites": [["Cd", "4a", 0, 0, 0], ["Be", "4b", 0, 0, 0.5], ["Te", "8d", 0.3002, 0.25, 0.125]], "relaxed_in": "r²SCAN+rVV10", "starting_structure": "a calculated one from the Alexandria database"}, "ground_state": {"method": "r²SCAN+rVV10", "program": "our DFT code", "energy_above_hull_meV_per_atom": 18, "magnetic_order": "none"}, "notes_on_the_results": {"notes": ["The band edges are HSE06's, by our DFT code, 2.7 eV apart. Aligned by the mean electrostatic potential, HSE06's valence-band top lies 0.25 eV below r²SCAN+rVV10's, and its conduction-band bottom 0.19 eV above r²SCAN+rVV10's, whose gap is 2.29 eV with the supercell's settings. These values leave out spin–orbit coupling, which narrows the ground state's gap by 0.26 eV. Unless it is said below, a deep level stays put while those edges move, so its depth changes by that edge's shift.", "The defect's levels aren't settled, since at a charge of −2 and −3 the whole cell rearranged. Started from the same rearrangement, the perfect supercell gains nothing that matters in PBEsol, so the rearrangement is the defect's own, and reaches too far for this cell.", "The study goes on without counting those runs of the defect, so none of the numbers below is settled. That leaves no calculated state at a charge of −3, though one there may be stable. It may lie far lower, so any formation energy below may be far too high, and any charge beyond those that were calculated is a guess. As the Fermi level rises through the gap, the defect's charge goes from +1 to 0, then −1. (+1/0) lies 2.02 eV above the valence-band top and 0.72 eV below the conduction-band bottom: its electron traps itself on a single Gd (one with 4 Te neighbours). That comes from the closed shell's own orbital, counted from the band edge, which avoids the self-interaction that spreads such a carrier. This level moves with that edge, so HSE06's shift is no part of its depth. (0/−1) isn't settled: it comes out 2.32 eV above the valence-band top and 0.41 eV below the conduction-band bottom, but would move towards the trapped electron's level by as much as that one is too deep. The crossing (+1/−1) doesn't depend on that, and lies 2.17 eV above the valence-band top. A missing state could only deepen the donor level.", "At a charge of +1, it has 4 Te at 2.95 Å, where Cd had 4 Te at 2.81 Å. At a charge of −1, it has 4 Te at 2.90 to 3.25 Å and 1 Cd at 3.00 Å, where Cd had 4 Te at 2.81 Å, and lies 1.0 Å off the site, and one Cd atom has moved 0.9 Å towards the defect's site. At a charge of 0 the defect has the trapped electron. 73% of its orbital is on one Gd. The Gd's 4 bonds to Te, of 2.95 Å, lengthen by 0.01 Å.", "Formation energy, not settled: 1.74 eV with the Fermi level in mid-gap (0.38 eV at the valence-band top and 1.98 eV at the conduction-band bottom), under the conditions of growth that favour the defect most, with chemical potentials, counted from the elements at 0 K, of −2.74 eV for Gd and −0.11 eV for Cd, in equilibrium with elemental Be, solid BeTe from the Materials Project, solid CdTe from the Materials Project and solid Gd₂Te₃ from the Materials Project. These energies put the crystal 18 meV per atom above its competing phases of other formulas, which is within the functional's error, so it is taken as level with them, which narrows the chemical potentials' range or fixes them.", "At a charge of 0 the defect can capture a hole from the valence-band top, which frees 2.02 eV. Its luminescence isn't settled, since its levels aren't, so these numbers are only for information. The atoms then move, by 3.4 amu^½ Å in mass-weighted distance, and give 0.11 eV to phonons, so the emission peaks at 1.90 eV. Of that relaxation, 0.06 eV is the correction for the cell's size, mostly for the ions' polarisation beyond it. The motion and its forces are only those within the cell. They relax too little within the cell for the phonons' energy to be told from noise, but by a classical estimate the band is 0.18 eV wide at half its height at 300 K. As it came, that energy is 33 meV, for a Huang–Rhys factor of 3.4, which is only for information. The two states' parabolas cross 8.0 eV up, which is the classical barrier to capture without light. Any error in HSE06's gap passes into these energies.", "At a charge of −2 at least one starting structure didn't settle, or rearranged the whole cell, and is left out. The 4f electrons of Gd are held in the core, so any band edge, level or trapping that they would bring is left out.", "These further numbers aren't settled. States at a charge of −2 and −3 aren't counted, since the whole cell rearranged. If they are counted, then by r²SCAN+rVV10's own states, at +1, 0, −1, −2 and −3, without the trapped one, (−1/−2) lies 0.21 eV below the conduction-band bottom, and the uncounted state at a charge of −3 misses being stable by 0.21 eV."]}, "run_times": {"this_property": ["Our DFT code, r²SCAN single point, 2 runs (8 atoms): 7 s (75 k-points) and 13 s (200 k-points) on 4 vCPUs (AMD EPYC).", "Our DFT code, r²SCAN single point with band energies, 3 runs (8 atoms, 75 k-points): from 10 s (bands at 9 k-points) to 19 s (bands at 49 k-points) on 4 vCPUs (AMD EPYC), summing to 39 s.", "Our DFT code, HSE06 single point with band energies (8 atoms, 75 k-points, bands at 3 k-points): 84 s on 16 vCPUs (AMD EPYC).", "Our DFT code, r²SCAN single point with band energies (8 atoms, 5×5×5 k-mesh, bands at 4 k-points): 8 s on 4 vCPUs (AMD EPYC).", "Our DFT code, r²SCAN DFPT Γ-point phonons, permittivity and Born charges with their ground state (8 atoms, 75 k-points, further k-points of its own for the field's response): 38 s on 16 vCPUs (AMD EPYC).", "pydefect, finite-size charge corrections, 26 runs: 2 to 3 s each on 4 vCPUs (Intel Xeon), summing to 53 s.", "Its runs, timed or not, include those on the perfect crystal, and any on an element, but not those behind its hull of competing phases."]}}